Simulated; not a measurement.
{"formula": "AlPO4", "space_group": "P3_121", "property": "point defect", "of": {"defect": "Si on Al's site"}, "method": {"name": "r²SCAN supercell at one k-point, searched from several starting structures in PBEsol, corrected for its size, and set against HSE06's band edges", "program": "VASP 6.6.1, with our DFT code for the band edges and the permittivity, and pydefect 0.10.1 for the correction"}, "notes": ["Charges from +1 to −1 were calculated, in a supercell of 72 atoms whose images lie 9.9 Å apart. There, at one mean-value k-point, away from Γ, VASP relaxed ten defect structures with PBEsol, and then, with r²SCAN, the best at each charge that the defect held. A relaxation stops, often at its first step in the second functional, once it is predicted to gain under 4 meV more in the first or 8 meV in the second, and that gain is counted. One that runs out of steps may have up to 50 meV left. The size correction (after Kumagai and Oba) uses a static permittivity of 4.5.", "Only the nearest neighbours are listed, so longer bonds may be left out.", "The remaining notes are on the crystal's structure and ground state.", "The gap in r²SCAN is typically 20 to 30% too narrow, by our tests."], "caution": "Some of these results are doubtful; see the notes after them.", "values": {"stable_charges": null, "transition_levels": null, "formation_energy_with_fermi_level_at_valence_band_top_eV": null, "formation_energy_with_fermi_level_in_mid_gap_eV": null}, "structure": {"cell": {"a": 4.952, "c": 10.972}, "sites": [["Al", "3a", 0.4658, 0, "1/3"], ["P", "3b", 0.4659, 0, "5/6"], ["O", "6c", 0.1229, 0.7069, 0.2694], ["O", "6c", 0.1557, 0.7413, 0.7833]], "relaxed_in": "r²SCAN", "starting_structure": "a measured one from the Crystallography Open Database"}, "ground_state": {"method": "r²SCAN", "program": "our DFT code", "energy_above_hull_meV_per_atom": 0, "magnetic_order": "none"}, "notes_on_the_results": {"notes": ["The band edges are HSE06's, by our DFT code, 7.7 eV apart. Aligned by the mean electrostatic potential, HSE06's valence-band top lies 0.88 eV below r²SCAN's, and its conduction-band bottom 0.31 eV above r²SCAN's, whose gap is 6.53 eV with the supercell's settings. Unless it is said below, a deep level stays put while those edges move, so its depth changes by that edge's shift.", "The defect's levels aren't settled, since at a charge of −1 the whole cell rearranged. Started from the same rearrangement, the perfect supercell gains nothing that matters in PBEsol, so the rearrangement is the defect's own, and reaches too far for this cell.", "The study goes on without counting those runs of the defect, so none of the numbers below is settled. As the Fermi level rises through the gap, the defect's charge goes from +1 to −1. (+1/−1) lies 6.19 eV above the valence-band top and 1.53 eV below the conduction-band bottom. It takes more than one electron at once (negative U), and there the charge 0 lies 0.24 eV higher. A missing state could only deepen the donor level.", "At a charge of +1, it has 4 O at 1.63 Å, where Al had 4 O at 1.74 Å. At a charge of −1, it has 3 O at 1.80 Å, where Al had 4 O at 1.74 Å (of which 1 O is now 2.51 Å away), and lies 0.5 Å off the site, and one O atom has moved 1.3 Å off its site.", "Formation energy, not settled: 0.31 eV with the Fermi level in mid-gap (−3.55 eV at the valence-band top and 1.11 eV at the conduction-band bottom), under the conditions of growth that favour the defect most, with chemical potentials, counted from the elements at 0 K, of −2.61 eV for Si and −4.26 eV for Al, in equilibrium with elemental P, solid SiO₂ from the Materials Project and solid Si₅O(PO₄)₆ from the Materials Project. Where the energy is below zero, the defect would form until it had moved the Fermi level.", "At a charge of −1 the defect can capture a hole from the valence-band top, which frees 5.95 eV. Its luminescence isn't settled, since its levels aren't, so these numbers are only for information. The atoms then move, by 5.6 amu^½ Å in mass-weighted distance, and give 2.39 eV to phonons, so the emission peaks at 3.56 eV. Of that relaxation, 0.40 eV is the correction for the cell's size, mostly for the ions' polarisation beyond it. The motion and its forces are only those within the cell. By the forces that set off that motion, the phonons' mean energy is 65 meV, and so the Huang–Rhys factor is 37. That makes the band 0.93 eV wide at half its height in the cold, and 1.01 eV at 300 K. The two states' parabolas cross 1.3 eV up, which is the classical barrier to capture without light. Any error in HSE06's gap passes into these energies. This capture is at the level (0/−1), 5.95 eV above the valence-band top and 1.77 eV below the conduction-band bottom. That isn't among the levels above, since the state at a charge of 0 misses being stable by 0.24 eV where it comes nearest. In that state, with one unpaired electron and 52% of the atoms' spin on one Si, it has 4 O at 1.71 to 1.78 Å, where Al had 4 O at 1.74 Å, and lies 0.4 Å off the site.", "At a charge of −1 at least one starting structure didn't settle, or rearranged the whole cell, and is left out.", "These further numbers aren't settled. Another state at a charge of −1 isn't counted, since the whole cell rearranged. If it is counted, then by r²SCAN's own states, at +1, 0 and −1, (+1/−1) lies 1.87 eV below the conduction-band bottom."], "on_the_method": {"known_error": "Twenty donors' levels were 0.15 eV from measured ones on average, but the seven deeper than 0.1 eV were 0.4 off and the worst 1.4; formation energies were 0.5 eV off for Schottky and Frenkel pairs, nearly all in halides, and a like calculation of neutral oxygen vacancies was 0.8 eV off."}}, "run_times": {"this_property": ["Our DFT code, r²SCAN single point (18 atoms, 75 k-points): 11 s on 4 vCPUs (AMD EPYC).", "Our DFT code, HSE06 single point with band energies (18 atoms, 36 k-points, bands at 1 k-point): 36 s on 16 vCPUs (AMD EPYC).", "Our DFT code, r²SCAN single point with band energies (18 atoms, 108 k-points, bands at 4 k-points): 8 s on 4 vCPUs (AMD EPYC).", "Our DFT code, r²SCAN DFPT Γ-point phonons, permittivity and Born charges with their ground state (18 atoms, 75 k-points, further k-points of its own for the field's response): 34 s on 16 vCPUs (AMD EPYC).", "pydefect, finite-size charge corrections, 11 runs: 2 to 3 s each on 4 vCPUs (AMD EPYC), summing to 25 s.", "Its runs, timed or not, include those on the perfect crystal, and any on an element, but not those behind its hull of competing phases."]}}